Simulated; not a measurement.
{"formula": "CuSnF6", "space_group": "P-1", "property": "effective masses", "method": {"name": "r²SCAN without spin–orbit coupling or phonons, as the bare bands' conductivity masses, averaged over each edge's carriers at 300 K", "program": "The DFT code and BoltzTraP2 26.3.1"}, "notes": ["A carrier's mass is the harmonic mean over directions.", "The distance to the next band is the least at one k-point, among the states within 0.1 eV of the edge.", "The moments are held in their order, which a real crystal may have lost at 300 K. Another order, even of nearly the same energy, can halve or double a heavy mass.", "Values are capped at 50 mₑ. A heavier mass is only rough, and the interpolation's noise can make it far too light.", "The remaining notes are on the crystal's structure and ground state.", "r²SCAN can choose the wrong magnetic order, or give one to a crystal that really has none."], "caution": "Some of these results are doubtful; see the notes after them.", "structure": {"cell": {"a": 5.023, "b": 5.081, "c": 5.404, "alpha": 63.18, "beta": 89.67, "gamma": 62.08}, "sites": [["Cu", "1a", 0, 0, 0], ["Sn", "1f", 0.5, 0, 0.5], ["F", "2i", 0.1212, 0.1247, 0.2484], ["F", "2i", 0.2434, 0.1371, 0.7518], ["F", "2i", 0.4057, 0.4703, 0.2645]], "relaxed_in": "r²SCAN", "starting_structure": "a measured one from the Crystallography Open Database"}, "values": {"electron_mass_mₑ": 16, "electron_masses_by_direction_mₑ": {"along a": 5.6, "at 3° from the normal to the ab plane": "over 50", "at 27° from the normal to the ac plane": "over 50"}, "electron_density_of_states_mass_mₑ": 17, "effective_density_of_conduction_states_at_300_K_per_cm3": 1.8e+21, "distance_to_the_next_conduction_band_of_its_spin_eV": 2.16, "hole_mass_mₑ": 13, "hole_masses_by_direction_mₑ": {"at 21° from the normal to the ab plane": 5.3, "along a": 25, "at 34° from b": "over 50"}, "hole_density_of_states_mass_mₑ": 12, "effective_density_of_valence_states_at_300_K_per_cm3": 1.1e+21, "distance_to_the_next_valence_band_of_its_spin_eV": 0.81}, "ground_state": {"method": "r²SCAN", "program": "dft", "energy_above_hull_meV_per_atom": 0, "magnetic_order": "antiferromagnetic"}, "notes_on_the_results": {"notes": ["Electrons: 5.63 mₑ along a, 120 at 3° from the normal to the ab plane and 370 at 27° from the normal to the ac plane, with a harmonic mean of 15.9. Their density-of-states mass, with all bands and valleys, is 17.0 mₑ. At the edge's own wavevector, the next band of its spin lies 3.66 eV higher. Among the states within 0.1 eV of the edge, that vertical distance falls to about 2.16 eV.", "Holes: 5.27 mₑ at 21° from the normal to the ab plane, 24.8 along a and 900 at 34° from b, with a harmonic mean of 13.0. Their density-of-states mass, with all bands and valleys, is 12.3 mₑ. At the edge's own wavevector, the next band of its spin lies 0.84 eV lower. Among the states within 0.1 eV of the edge, that vertical distance falls to about 0.81 eV.", "The gap of these bands, 1.15 eV, is well under HSE06's, 4.60, but HSE06 can overstate the gaps of such compounds, so either may be the nearer.", "The magnetic cell is twice as large as the crystal's primitive cell. That folds the bands, so the next band can be the same one, brought from another wavevector.", "The remaining notes are on the crystal's structure and ground state.", "Without a U, the gap in r²SCAN of a compound with moments on an open d shell can be several times too narrow."], "on_the_method": {"known_error": "We have no test on magnets or on bands as narrow as its electrons' and holes', whose masses depend strongly on the functional, and whose real carriers often hop as small polarons."}}, "run_times": {"this_property": ["r²SCAN single point with band energies, 5 runs (16 atoms, 192 k-points, spin-polarised): from 38 s (bands at 278 k-points) to 91 s (bands at 320 k-points) on 16 vCPUs, summing to 5.3 min.", "BoltzTraP2, band interpolation and Boltzmann transport (16 atoms, 4 bands, 370 irreducible k-points): 4 s on 4 vCPUs (Intel Xeon).", "Together these used 85 vCPU-minutes."]}}